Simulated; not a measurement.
{"formula": "Ni9GaAl2", "space_group": "P4/mmm", "property": "relaxed structure and formation energy", "method": {"name": "r²SCAN", "program": "dft", "known_error": "On magnetic metals in our tests, it missed measured formation enthalpies by 0.08 eV per atom and volumes by 2% on average. Its competing phases and elements may have used any of our builds. Put on one zero, their energies agreed within 0.13 meV per atom in nine of ten, but about one magnetic run in fifty ended in another state."}, "notes": ["A learned potential took the relaxation's first steps, and DFT finished it. No distortion of lower symmetry was looked for, except any that an order of spins or orbitals brings, so the crystal may be unstable against one.", "The hull is built from a list of measured and predicted phases of these elements, in the same method. Most of those were relaxed by a learned potential and then loosely by DFT, which in a few left the potential's cell as it was.", "In our tests the cohesive energies of 22 transition metals missed by 0.4 eV per atom on average, and a compound carries its elements' errors in proportion.", "The states at the Fermi level are averaged over about 0.1 eV.", "A label such as Ni1 counts that element's sites, in the structure's order.", "The formation energy is relative to ferromagnetic fcc Ni, α-Ga and fcc Al.", "Our list of phases has no other structure of this formula, so none was compared.", "r²SCAN can give a metal moments that are too large, or that the real one lacks, and can choose the wrong order."], "structure": {"cell": {"a": 3.53, "c": 10.597}, "sites": [["Ni", "1a", 0, 0, 0], ["Ni", "2e", 0, 0.5, 0.5], ["Ni", "2g", 0, 0, 0.3335], ["Ni", "4i", 0, 0.5, 0.1674], ["Ga", "1c", 0.5, 0.5, 0], ["Al", "2h", 0.5, 0.5, 0.3336]], "relaxed_in": "r²SCAN", "before_relaxation": {"source": "a calculated one from the Alexandria database", "space_group": "P4/mmm", "cell": {"a": 3.57, "c": 10.715}, "sites": [["Ni", "1a", 0, 0, 0], ["Ni", "2e", 0, 0.5, 0.5], ["Ni", "2g", 0, 0, 0.3341], ["Ni", "4i", 0, 0.5, 0.168], ["Ga", "1c", 0.5, 0.5, 0], ["Al", "2h", 0.5, 0.5, 0.3338]]}}, "values": {"formation_energy_eV_per_atom": -0.376, "energy_above_hull_meV_per_atom": 0, "cohesive_energy_eV_per_atom": 4.7, "band_gap_eV": 0.0, "states_at_fermi_level_per_eV_per_atom": 0.51, "unenhanced_sommerfeld_coefficient_mJ_per_K2_per_mol_of_atoms": 1.21, "density_g_per_cm3": 8.2, "volume_Å3_per_atom": 11.0, "magnetic_order": "ferromagnetic", "kind_of_order_is_decided_in_this_method": true, "net_moment_μB_per_formula_unit": 2.75, "dimensions_of_bonding": 3, "is_polar": false, "nearest_neighbours_Å": {"Ni–Al": 2.49, "Ni–Ni": 2.49, "Ni–Ga": 2.5}, "neighbours": {"Ni1": "4 Ga at 2.50 Å and 8 Ni at 2.50 Å [cuboctahedron]", "Ni2": "4 Al at 2.49 Å and 8 Ni at 2.50 Å [cuboctahedron]", "Ni3": "8 Ni (4 at 2.49 and 4 at 2.50 Å) and 4 Al at 2.50 Å [cuboctahedron]", "Ni4": "8 Ni (2 at 2.49 and 6 at 2.50 Å), 2 Al at 2.49 Å and 2 Ga at 2.50 Å [cuboctahedron]", "Ga": "12 Ni at 2.50 Å [cuboctahedron]", "Al": "12 Ni (8 at 2.49 and 4 at 2.50 Å) [cuboctahedron]"}, "shortest_distances_of_other_pairs_Å": {"Al–Al": 3.53, "Ga–Ga": 3.53, "Ga–Al": 3.54}, "lowest_mixture_of_other_formulas": [{"formula": "Ni6GaAl", "space_group": "P4/mmm", "share_of_atoms": 0.667, "formation_energy_eV_per_atom": -0.352, "structure_is_from": "the Materials Project"}, {"formula": "Ni3Al", "space_group": "Pm-3m", "share_of_atoms": 0.333, "formation_energy_eV_per_atom": -0.424, "structure_is_from": "the Materials Project"}], "energy_above_that_mixture_meV_per_atom": 0}, "notes_on_the_results": {"notes": ["The relaxed crystal is itself among the listed phases, one from Alexandria."]}, "run_times": {"relaxation_and_ground_state": ["The learned potential PET-OMat, first guess at the structure, which DFT may not use (12 atoms): 8 s on 4 vCPUs (AMD EPYC).", "r²SCAN single point, 9 runs (12 atoms): from 10 s (256 k-points, light settings) to 46 s (256 k-points, spin-polarised, light settings) on 4 vCPUs (AMD EPYC), summing to 2.9 min.", "r²SCAN single point (12 atoms, 726 k-points, spin-polarised): 15 s on 16 vCPUs (AMD EPYC).", "r²SCAN relaxation (12 atoms, 288 k-points, spin-polarised, 6 steps): 15 s on 16 vCPUs (AMD EPYC).", "r²SCAN single point with band energies (12 atoms, 726 k-points, bands at 164 k-points, spin-polarised): 31 s on 16 vCPUs (AMD EPYC).", "Together these used 28 vCPU-minutes."]}}